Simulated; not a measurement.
{"formula": "Hg3S2Cl2", "space_group": "I2_13", "property": "band gap", "method": {"name": "HSE06, without phonons or spin–orbit coupling, but for the values that name the coupling", "program": "dft", "known_error": "In our tests on 150 semiconductors to which it gave 1 to 4 eV, HSE06 missed the measured gap by 0.3 eV on average, and was up to about 1 eV too narrow in ionic ones."}, "notes": ["The change that spin–orbit coupling makes to the gap is from HSE06 made self-consistent with it."], "caution": "The crystal's structure or ground state is in some doubt; see the notes after the results.", "structure": {"cell": {"a": 8.941}, "sites": [["Hg", "12b", 0.3032, 0, 0.25], ["S", "8a", 0.2681, 0.2681, 0.2681], ["Cl", "8a", 0.0131, 0.0131, 0.0131]], "relaxed_in": "r²SCAN+rVV10", "starting_structure": "a measured one from the Crystallography Open Database"}, "values": {"band_gap_eV": 3.15, "gap_type": "direct", "valence_top_at": "Γ", "conduction_bottom_at": "Γ", "least_direct_gap_eV": 3.15, "band_gap_with_spin_orbit_eV": 3.12, "gap_type_with_spin_orbit": "indirect, but nearly direct", "least_direct_gap_with_spin_orbit_eV": 3.13}, "measured": ["Measured: band gap 2.56 eV (indirect).", "Measured: optical gap 3.2 eV."], "ground_state": {"method": "r²SCAN+rVV10", "program": "dft", "energy_above_hull_meV_per_atom": 0, "band_gap_eV": 2.43, "band_gap_with_spin_orbit_eV": 2.39, "magnetic_order": "none"}, "notes_on_the_results": {"notes": ["The remaining notes are on the crystal's structure and ground state.", "Only estimates put some other structures of this formula higher, so one may still be lower. They rest on stored DFT results in the DFT code's r²SCAN, shifted by a fit to the scale of the DFT code's r²SCAN+rVV10. Only the shift depends on structures that a learned potential relaxed."]}, "run_times": {"this_property": ["HSE06 single point with band energies, 2 runs (14 atoms, 3×3×3 k-mesh): 32 s (bands at 1 k-point) and 79 s (bands at 3 k-points) on 16 vCPUs.", "HSE06+SOC single point with band energies (14 atoms, 3×3×3 k-mesh, bands at 1 k-point): 1.9 min on 32 vCPUs (AMD EPYC).", "Together these used 92 vCPU-minutes."]}}